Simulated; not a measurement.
{"formula": "CaCN2", "space_group": "P2_1/c", "property": "refractive index and optical absorption", "method": {"name": "r²SCAN by independent particles, moved to HSE06's gap, without excitons, local fields, phonons or spin–orbit coupling", "program": "dft", "known_error": "In our tests on 54 crystals with direct gaps over 1.2 eV, it missed the refractive index measured below the gap by 3% on average, while Abbe numbers were about a quarter too high, and absorption near the edge was often only half the measured."}, "notes": ["Local fields, which are strong in a molecule or a molecular ion, would lower the index most along its bonds, and can halve the birefringence.", "Coordinates of k are in the reciprocal axes of the conventional cell.", "The remaining notes are on the crystal's structure and ground state.", "The gap in r²SCAN is typically 20 to 30% too narrow, by our tests."], "structure": {"cell": {"a": 6.183, "b": 6.081, "c": 6.698, "beta": 116.68}, "sites": [["Ca", "4e", 0.2347, 0.1388, 0.2638], ["C", "4e", 0.2211, 0.6399, 0.1522], ["N", "4e", 0.0702, 0.7193, 0.6319], ["N", "4e", 0.3701, 0.0025, 0.6704]], "relaxed_in": "r²SCAN", "starting_structure": "a calculated one from the Alexandria database"}, "values": {"refractive_index_at_long_wavelengths": 1.85, "electronic_permittivity": 3.41, "refractive_index_at_589_nm": 1.88, "refractive_index_at_589_nm_by_polarisation": {"nearly perpendicular to the ab plane": 1.65, "along b": 1.99, "at 8° from a": 1.99}, "birefringence_at_long_wavelengths": 0.315, "birefringence_at_589_nm": 0.341, "abbe_number": 33, "onset_of_direct_absorption_at_1_per_μm_eV": 5.46, "onset_above_band_gap_eV": 0.06, "onset_of_direct_absorption_at_10_per_μm_eV": 5.7, "direct_absorption_at_589_nm_per_μm": 0, "efficiency_of_an_ideal_solar_cell_0.5_μm_thick_by_direct_absorption_percent": 0.0}, "ground_state": {"method": "r²SCAN", "program": "dft", "energy_above_hull_meV_per_atom": 67, "magnetic_order": "none"}, "notes_on_the_results": {"notes": ["Every transition is moved up by 0.91 eV, which makes the least direct gap 5.43 eV, as in HSE06. The band gap in HSE06 is 5.41 eV, and without phonons nothing is absorbed between the two.", "The transition across r²SCAN's least direct gap, at a point near k = (0.5, 0.4, 0), is weak: its Kane energy 2|p|²/m is 0.10 eV, as a mean over polarisations. The first transition at that point whose mean Kane energy is 1 eV or more lies 1.20 eV higher.", "Some polarisation reaches 1 per μm at 5.45 eV, and at 5.57 eV all of them do, a spread of 0.12 eV. The first polarisation lies at 45° from a and the last at 5° from c, 77° apart.", "Up to 12 eV, the mean ε₂, smoothed by 0.1 eV, has peaks of 5.6 at 6.8 eV and 3.4 at 11.2 eV.", "The onsets share the error of HSE06's gap. In our tests on crystals other than halides to which it gave 4 to 6 eV, HSE06 missed 14 measured band gaps by 0.4 eV on average, nearly always too narrow, and 28 edges of absorption by as much, either way.", "The remaining notes are on the crystal's structure and ground state.", "The crystal lies 67 meV per atom above another structure of this formula, a measured one (COD 1539973) in space group R-3m."]}, "run_times": {"this_property": ["HSE06 single point with band energies (16 atoms, 3×3×3 k-mesh, bands at 12 k-points): 31 s on 16 vCPUs (Intel Xeon).", "r²SCAN single point with independent-particle optics (16 atoms, 72 k-points, 36-point k-mesh for the optics, 117 bands, k·p interpolation between the k-points): 37 s on 4 vCPUs (Intel Xeon).", "r²SCAN single point with independent-particle optics (16 atoms, 72 k-points, 1 k-point for the optics, 51 empty bands): 15 s on 4 vCPUs (Intel Xeon).", "Together these used 12 vCPU-minutes."]}}